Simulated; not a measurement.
{"film": "amorphous Ga–Zn oxide (Ga:Zn = 1:5)", "defect": "one added H", "series": "Added H atoms in amorphous Ga–Zn oxide (Ga:Zn = 1:5), from site to site", "method": "Plane-wave PAW DFT in our DFT code, at the one k-point (¼, ¼, ¼) and at the film's own fixed lattice. r²SCAN found the structures, with the middle of a smooth cutoff at 330 eV in the searches and then at 540 eV. HSE06, DD-PBE0 and HISS are single points at those structures, at 510 eV. DD-PBE0 has 1/ε∞ = 0.288 of exact exchange, by the film's calculated ε∞, and HISS is a double range-separated hybrid. An even number of electrons was relaxed without spin, and then tested for a lower magnetic state in r²SCAN, but in the hybrids only at saddles with a narrow gap. \"HSE06, relaxed\" is no single point, but has each structure converged again in HSE06. At each charge DFT relaxed starting structures about the site, and for a full shell that stayed there a learned potential proposed more. The lowest form at the site was taken, which needn't be the lowest in the cell. Where hops were searched, it then settled, step by step, into any lower minimum that it reaches with its electrons kept, either over less than 0.2 eV or, if that minimum is no hop away, by a way no higher than its lowest hop. Values are for the settled form unless they say otherwise. H was searched throughout one sphere, of radius 3.5 Å about an O, so its forms lie at different places. At +1 it's a hydroxyl. At −1 it was searched as H⁻ on metal, and separately as a hydroxyl beside two electrons that metals trap within 4.2 Å of the H, and a level takes the lower of those in each method unless it says otherwise. That second search mostly began by drawing two metals together as the O between them made way. It had no learned potential, hops or settling, so how fast its form arises is unknown, and charge 0 wasn't started from it. A hop moves an O or H by over 1.5 Å to another site, or changes what an H is bonded to. It keeps any trapped electrons at every minimum and saddle on its way, and in r²SCAN has a barrier back of at least 0.15 eV. Its barrier is r²SCAN's highest saddle over the start, with no zero-point energy or correction for images. Where it has several, those within 0.1 eV of that one were tested too, and some lower ones, as where its prefactor is large. Its rate adds the waiting time over any of them that lengthens the wait by a quarter or more in some method. An untested one may still be the slowest. A rate is along that one way, and counts no time in any minimum but the start. A hop's end may fall further. A single hop may be undone, so these aren't the activation energies of diffusion. Climbing-image nudged elastic bands (NEBs) ran towards the likeliest neighbouring minima. A saddle was sought at each hump, and any that converged was relaxed down both sides, until saddles, or NEBs with no hump, joined the two ends, or a few rounds had run. The lowest hops found are given, with each sort of end in turn. Rates are from harmonic transition-state theory with quantum modes and no thermal expansion, times Skodje and Truhlar's tunnelling factor for a parabolic barrier. A prefactor is one saddle's rate divided by exp(−barrier/kT), so it includes the zero-point energy, which the barrier leaves out. Every method's rate has r²SCAN's prefactor, in which any other mode within 15 cm⁻¹ of zero counts as 15. The modes are the whole cell's, at the lower cutoff. Structures and charges are r²SCAN's. In, Ga and Zn count as bonded to O within 2.65, 2.35 and 2.5 Å, and to H within 2.45, 2.2 and 2.25. A bond to O is broken or made if it passes that by 0.15 Å on both sides. Coordinates are in Å from the O, the vacant site, the H or the middle of two H.", "film's_making": "The film is modelled by 7 cubic, periodic and stoichiometric cells of 150 atoms, with no surface and no hydrogen of their own. A learned potential cooled each from a melt, at 30 K/ps from 1,900 to 700 K, at no pressure. Most compositions were cooled more slowly, but those like this one then tend to crystallise. 1 more of this film's cells was dropped for beginning to crystallise. r²SCAN relaxed the cells to zero pressure, though a cube keeps a shear stress of about 1 GPa, and aged them: it put a vacancy (neutral, and +2) or a proton at each O, or a hydride beside each metal atom, relaxed, undid that and relaxed again, and kept any form that was over 0.04 eV lower with no O–O or metal–metal bond. A wider search can still find lower ones. A sputtered or ALD film isn't made so, and its structure may differ.", "known_errors": "At 34 sites r²SCAN's search was repeated with twice the effort and another seed. Of their 50 lowest barriers, 37 stayed within 0.05 eV. The rest moved by a median of 24%, and three several-fold, mostly as the defect began in another form. At the full cutoff and with opposite finite differences, 12 hops' r²SCAN prefactors moved by 0.08 of a decade (root mean square; 20%), but the harmonic approximation itself wasn't tested. Converged again in cells eight times as large, in r²SCAN at the lower cutoff, 61 barriers moved by 0.10 eV (root mean square; 12% of their mean), and most where the defect rearranges the film widely. Nine more had saddles whose filled level lay over r²SCAN's conduction edge or within 0.3 eV of it, and at least four of those ionised. Even with their electrons kept at the defect, the nine fell by 25% on average (17% in HSE06 at those structures), and two by over 75%. At the same structures, 31 r²SCAN barriers differed in VASP by 0.05 eV (root mean square; 6%). Against the RPA at the same structures, 36 barriers of defects with H were on average 12% lower in r²SCAN, and 7 to 8% in HSE06 and DD-PBE0, while HISS's scattered by 12%. For 24 of bare vacancies, the root mean square difference was 5% in HSE06 and DD-PBE0, 10% in r²SCAN and 14% in HISS. ", "lab_check": "We found no measurement of single hops in a film, or of H⁻'s, so only H⁺'s long-range diffusion was tested. For H⁺ in crystalline In₂O₃, HSE06's diffusivity at 450 °C was 6 times the measured one, within our bar of 30 times, but its activation energy was 44% (0.21 eV) too high, which misses our bar of 25%. In amorphous InGaZnO₄, HSE06's diffusivity (a geometric mean of eight cells) was off from four measured ones by a factor of 12 (from the logarithms' root mean square), within the bar of 30, being about 12 times too low at 100 °C and 19 times too high at 400. Its activation energy was 54% (0.44 eV) over the slope through those four, which misses the bar of 25%, and the other methods' were 46 to 68% over. The search was widened after the first comparison, in which HSE06 had a factor of 14 and 61%. The four are from one study, by way of a later paper's figure, of films rich in H whose ratio we took to be 1:1:1, and don't lie on one line: deuterium's slope up to 200 °C is 0.89 eV, and H's from 300 °C is 1.29. In crystalline ZnO, where we set no bar as measured slopes disagree, HSE06's diffusivity at 300 °C was about 85 times two measured ones, which traps may lower. Models of films' anneals and transistors' drift that were built on like calculations have missed their tests against measurements.", "cell": {"atoms": "Ga12 Zn60 O78", "side_Å": 12.46, "film's_density_g/cm³": 5.27}, "site": "cell 4, site 130, an O that was chosen at random, apart from its cell's others", "charges": [{"charge": "+1", "start": {"hydrogen_is": "a hydroxyl", "hydrogen": [{"nearest_O_Å": 1.023, "next_O_Å": 1.51, "between_those_O_Å": 2.53, "nearest_O's_metals": "Zn at 1.89 Å (4 O), Zn at 1.92 Å (4 O)", "Bader_charge_e": 0.64}]}, "search": "49 relaxations at neighbouring places, 91 NEBs and 110 saddles", "hops": [{"hop": "the proton moves to another O", "saddles_on_the_way": 1, "H_moves_Å": [0.49], "film's_change": {"furthest_move": "Zn by 0.60 Å", "move_over_0.5_Å": "1 Zn", "bonds_broken": "3 Zn–O", "bonds_made": "1 Zn–O"}, "saddle": {"its_unstable_mode_moves_most": "O", "hydrogen": [{"nearest_O_Å": 1.047, "next_O_Å": 1.52, "between_those_O_Å": 2.55, "nearest_O's_metals": "Ga at 1.83 Å (4 O), Zn at 1.95 Å (4 O)", "Bader_charge_e": 0.64}], "moving_O's_metals": "Zn at 1.86 Å (4 O), Zn at 1.89 Å (4 O)", "atoms_within_3.5_Å_of_the_moving_O_xyz": "O 0.00 0.00 0.00; H -0.51 -0.70 -1.25; Zn -1.43 -0.27 1.16; Zn 0.31 1.69 -0.77; O -1.03 -1.15 -2.04; O 2.28 1.30 -0.49; Zn 2.05 0.99 1.40; Zn 3.02 -0.46 -1.02; O -2.46 -1.97 0.70; O -2.37 1.35 1.86; O -0.45 3.28 0.26; O -2.52 1.77 -1.43; O -1.23 -1.07 2.99; Zn -2.46 -2.17 -1.20", "imaginary_wavenumber_cm⁻¹": 102}, "end": {"hydrogen_is": "a hydroxyl", "hydrogen": [{"nearest_O_Å": 0.983, "next_O_Å": 1.96, "between_those_O_Å": 2.91, "nearest_O's_metals": "Ga at 1.86 Å (4 O), Zn at 1.98 Å (4 O)", "Bader_charge_e": 0.62}]}, "end_over_the_start_eV": {"r²SCAN": 0.03, "HSE06": 0.03, "DD-PBE0": 0.03, "HISS": -0.03, "HSE06, relaxed": 0.04}, "barrier_eV": {"r²SCAN": 0.2, "HSE06": 0.23, "DD-PBE0": 0.24, "HISS": 0.26, "HSE06, relaxed": 0.23}, "barrier's_range_across_methods": {"eV": 0.06, "percent_of_their_mean": 26}, "zero-point_change_eV": -0.04, "rates": {"100 °C": {"prefactor_THz": 51.0, "log10_of_the_rate_per_second": {"r²SCAN": 11.1, "HSE06": 10.7, "DD-PBE0": 10.5, "HISS": 10.3, "HSE06, relaxed": 10.6}, "range_in_decades": 0.8, "H's_rate_over_D's": 1.2}, "250 °C": {"prefactor_THz": 40.0, "log10_of_the_rate_per_second": {"r²SCAN": 11.7, "HSE06": 11.4, "DD-PBE0": 11.3, "HISS": 11.1, "HSE06, relaxed": 11.4}, "range_in_decades": 0.6, "H's_rate_over_D's": 1.2}, "400 °C": {"prefactor_THz": 36.0, "log10_of_the_rate_per_second": {"r²SCAN": 12.1, "HSE06": 11.9, "DD-PBE0": 11.8, "HISS": 11.6, "HSE06, relaxed": 11.8}, "range_in_decades": 0.4, "H's_rate_over_D's": 1.1}}}, {"hop": "the proton moves to another O", "saddles_on_the_way": 3, "at_the_highest": "H turns on its O", "H_moves_Å": [3.27], "film's_change": {"furthest_move": "Zn by 1.23 Å", "move_over_0.5_Å": "2 Zn and 1 O", "bonds_broken": "2 Zn–O", "bonds_made": "2 Zn–O"}, "saddle": {"its_unstable_mode_moves_most": "H", "hydrogen": [{"nearest_O_Å": 0.967, "next_O_Å": 2.48, "between_those_O_Å": 3.33, "nearest_O's_metals": "Zn at 1.96 Å (4 O), Zn at 1.99 Å (4 O), Zn at 2.37 Å (4 O)", "Bader_charge_e": 0.55}], "atoms_within_3.5_Å_of_the_moving_H_xyz": "H 0.00 0.00 0.00; O -0.67 0.48 -0.51; Zn 1.87 1.11 0.39; Zn -2.24 -0.35 0.32; Zn -0.03 0.59 -2.39; O 1.49 -0.01 1.98; O 1.79 1.00 -1.56; O -1.65 -1.07 2.07; Zn -0.06 -0.70 3.10; Zn -2.28 2.20 -0.76; O -2.88 1.38 0.89; O -1.05 -0.96 -3.03", "imaginary_wavenumber_cm⁻¹": 167}, "end": {"hydrogen_is": "a hydroxyl", "hydrogen": [{"nearest_O_Å": 1.035, "next_O_Å": 1.54, "between_those_O_Å": 2.55, "nearest_O's_metals": "Zn at 1.92 Å (4 O), Zn at 2.03 Å (4 O), Zn at 2.15 Å (4 O)", "Bader_charge_e": 0.63}]}, "end_over_the_start_eV": {"r²SCAN": 0.05, "HSE06": 0.07, "DD-PBE0": 0.09, "HISS": 0.13, "HSE06, relaxed": 0.07}, "barrier_eV": {"r²SCAN": 0.45, "HSE06": 0.45, "DD-PBE0": 0.43, "HISS": 0.36, "HSE06, relaxed": 0.45}, "barrier's_range_across_methods": {"eV": 0.1, "percent_of_their_mean": 23}, "zero-point_change_eV": 0.02, "other_saddles_that_slow_it": [{"over_r²SCAN's_highest_eV": {"r²SCAN": -0.06, "HSE06": -0.02, "DD-PBE0": 0.02, "HISS": 0.16}, "imaginary_wavenumber_cm⁻¹": 96, "zero-point_change_eV": -0.02, "prefactor_THz": {"100 °C": 15.0, "250 °C": 18.0, "400 °C": 20.0}}], "rates": {"100 °C": {"prefactor_THz": 5.7, "log10_of_the_rate_per_second": {"r²SCAN": 6.7, "HSE06": 6.6, "DD-PBE0": 6.7, "HISS": 6.3, "HSE06, relaxed": 6.5}, "range_in_decades": 0.4, "H's_rate_over_D's": 0.9}, "250 °C": {"prefactor_THz": 8.0, "log10_of_the_rate_per_second": {"r²SCAN": 8.6, "HSE06": 8.5, "DD-PBE0": 8.5, "HISS": 8.3, "HSE06, relaxed": 8.4}, "range_in_decades": 0.3, "H's_rate_over_D's": 0.9}, "400 °C": {"prefactor_THz": 9.9, "log10_of_the_rate_per_second": {"r²SCAN": 9.6, "HSE06": 9.5, "DD-PBE0": 9.5, "HISS": 9.4, "HSE06, relaxed": 9.5}, "range_in_decades": 0.2, "H's_rate_over_D's": 0.9}}, "notes": ["Its rates, and H's over D's (in r²SCAN), count the other saddle given too, while the barrier and the prefactor beside them are those of r²SCAN's highest alone. A height over it is from single points at both saddles, as the search left them, with spin tested only at a narrow gap. Relaxed HSE06 takes HSE06's."]}, {"hop": "the proton moves to another O", "saddles_on_the_way": 5, "at_the_highest": "a rearrangement on the way", "H_moves_Å": [2.7], "film's_change": {"furthest_move": "Zn by 1.66 Å", "move_over_0.5_Å": "6 Zn and 3 O", "bonds_broken": "9 Zn–O", "bonds_made": "5 Zn–O"}, "saddle": {"its_unstable_mode_moves_most": "H", "hydrogen": [{"nearest_O_Å": 0.99, "next_O_Å": 1.67, "between_those_O_Å": 2.56, "nearest_O's_metals": "Zn at 2.01 Å (5 O), Zn at 2.04 Å (4 O), Zn at 2.12 Å (4 O)", "Bader_charge_e": 0.6}], "atoms_within_3.5_Å_of_the_moving_H_xyz": "H 0.00 0.00 0.00; O 0.99 0.07 0.05; O -1.44 -0.31 0.77; Zn 0.67 0.03 2.03; Zn -1.81 -0.48 -1.13; Zn 1.85 -1.65 -0.62; Zn 1.63 1.95 -0.69; O -1.20 1.22 -2.07; Zn -2.97 1.09 0.78; O 1.99 -1.10 -2.49", "imaginary_wavenumber_cm⁻¹": 67}, "end": {"hydrogen_is": "a hydroxyl", "hydrogen": [{"nearest_O_Å": 0.971, "next_O_Å": 2.17, "between_those_O_Å": 3.09, "nearest_O's_metals": "Zn at 2.06 Å (4 O), Zn at 2.08 Å (4 O), Zn at 2.14 Å (4 O)", "Bader_charge_e": 0.56}]}, "end_over_the_start_eV": {"r²SCAN": 0.35, "HSE06": 0.35, "DD-PBE0": 0.33, "HISS": 0.25, "HSE06, relaxed": 0.35}, "barrier_eV": {"r²SCAN": 0.53, "HSE06": 0.49, "DD-PBE0": 0.47, "HISS": 0.42, "HSE06, relaxed": 0.49}, "barrier's_range_across_methods": {"eV": 0.1, "percent_of_their_mean": 22}, "zero-point_change_eV": 0.04, "other_saddles_that_slow_it": [{"over_r²SCAN's_highest_eV": {"r²SCAN": -0.03, "HSE06": -0.04, "DD-PBE0": -0.06, "HISS": -0.12}, "imaginary_wavenumber_cm⁻¹": 69, "zero-point_change_eV": 0.05, "prefactor_THz": {"100 °C": 1.1, "250 °C": 1.6, "400 °C": 2.0}}, {"over_r²SCAN's_highest_eV": {"r²SCAN": -0.14, "HSE06": -0.05, "DD-PBE0": -0.02, "HISS": 0.09}, "imaginary_wavenumber_cm⁻¹": 96, "zero-point_change_eV": -0.02, "prefactor_THz": {"100 °C": 15.0, "250 °C": 18.0, "400 °C": 20.0}}], "rates": {"100 °C": {"prefactor_THz": 0.91, "log10_of_the_rate_per_second": {"r²SCAN": 4.7, "HSE06": 5.3, "DD-PBE0": 5.5, "HISS": 6.0, "HSE06, relaxed": 5.2}, "range_in_decades": 1.2, "H's_rate_over_D's": 0.9}, "250 °C": {"prefactor_THz": 1.2, "log10_of_the_rate_per_second": {"r²SCAN": 6.9, "HSE06": 7.3, "DD-PBE0": 7.5, "HISS": 7.8, "HSE06, relaxed": 7.2}, "range_in_decades": 1.0, "H's_rate_over_D's": 0.9}, "400 °C": {"prefactor_THz": 1.5, "log10_of_the_rate_per_second": {"r²SCAN": 8.1, "HSE06": 8.4, "DD-PBE0": 8.5, "HISS": 8.8, "HSE06, relaxed": 8.3}, "range_in_decades": 0.8, "H's_rate_over_D's": 0.9}}, "notes": ["Its rates, and H's over D's (in r²SCAN), count the other saddles given too, while the barrier and the prefactor beside them are those of r²SCAN's highest alone. A height over it is from single points at both saddles, as the search left them, with spin tested only at a narrow gap. Relaxed HSE06 takes HSE06's."]}], "notes": ["It also shifts to and from a neighbouring place, over less than 0.2 eV and with too low a barrier back to count as a hop.", "The search ended while the defect was still finding lower forms, so few of this one's hops were tried."]}, {"charge": "−1", "start": {"hydrogen_is": "H on metal", "hydrogen": [{"nearest_O_Å": 2.705, "its_metals": "Zn at 1.67 Å (3 O), Zn at 1.80 Å (4 O)", "Bader_charge_e": -0.45}]}, "search": "42 relaxations at neighbouring places, 12 NEBs and 11 saddles", "ionising": "It can give electrons to the conduction band, as it becomes a hydroxyl. In r²SCAN the lowest such way found has its top 1.63 eV over the start. That is only an upper bound, and has no rate, since the band lies well over its true edge at this k-point.", "hops": [{"hop": "H moves among the metals", "saddles_on_the_way": 1, "H_moves_Å": [3.55], "film's_change": {"furthest_move": "Zn by 1.79 Å", "move_over_0.5_Å": "4 Zn and 6 O", "bonds_broken": "1 Ga–O and 2 Zn–O", "bonds_made": "3 Zn–O"}, "saddle": {"its_unstable_mode_moves_most": "H", "hydrogen": [{"nearest_O_Å": 2.347, "its_metals": "Zn at 1.73 Å (4 O), Zn at 1.73 Å (4 O)", "Bader_charge_e": -0.46}], "atoms_within_3.5_Å_of_the_moving_H_xyz": "H 0.00 0.00 0.00; Zn 0.78 1.23 -0.93; Zn -0.43 -1.23 -1.13; Zn -0.96 -0.98 1.82; O -0.49 0.88 2.12; O 0.22 0.05 -2.51; O -1.27 -2.22 0.43; Zn -2.13 1.29 1.24; O 1.76 2.18 0.41; Ga 1.07 1.84 2.03; O 1.28 -2.37 -1.50; Zn 1.99 -0.85 -2.53; O -0.23 2.85 -1.82; O 2.88 0.75 -1.73", "imaginary_wavenumber_cm⁻¹": 119}, "end": {"hydrogen_is": "H on metal", "hydrogen": [{"nearest_O_Å": 2.463, "its_metals": "Zn at 1.73 Å (3 O), Zn at 1.87 Å (4 O), Zn at 1.89 Å (4 O)", "Bader_charge_e": -0.45}]}, "end_over_the_start_eV": {"r²SCAN": 1.16, "HSE06": 1.2, "DD-PBE0": 1.19, "HISS": 1.22, "HSE06, relaxed": 1.2}, "barrier_eV": {"r²SCAN": 1.41, "HSE06": 1.48, "DD-PBE0": 1.47, "HISS": 1.49, "HSE06, relaxed": 1.48}, "barrier's_range_across_methods": {"eV": 0.09, "percent_of_their_mean": 6}, "zero-point_change_eV": -0.02, "rates": {"100 °C": {"prefactor_THz": 110.0, "log10_of_the_rate_per_second": {"r²SCAN": -5.0, "HSE06": -5.9, "DD-PBE0": -5.8, "HISS": -6.1, "HSE06, relaxed": -5.9}, "range_in_decades": 1.2, "H's_rate_over_D's": 1.1}, "250 °C": {"prefactor_THz": 120.0, "log10_of_the_rate_per_second": {"r²SCAN": 0.5, "HSE06": -0.1, "DD-PBE0": -0.1, "HISS": -0.3, "HSE06, relaxed": -0.1}, "range_in_decades": 0.8, "H's_rate_over_D's": 1.1}, "400 °C": {"prefactor_THz": 130.0, "log10_of_the_rate_per_second": {"r²SCAN": 3.6, "HSE06": 3.1, "DD-PBE0": 3.1, "HISS": 2.9, "HSE06, relaxed": 3.1}, "range_in_decades": 0.6, "H's_rate_over_D's": 1.1}}}, {"hop": "H moves among the metals", "saddles_on_the_way": 3, "H_moves_Å": [3.73], "film's_change": {"furthest_move": "Zn by 1.30 Å", "move_over_0.5_Å": "2 Zn, 3 O and 1 Ga", "bonds_broken": "1 Ga–O and 3 Zn–O", "bonds_made": "3 Zn–O"}, "saddle": {"its_unstable_mode_moves_most": "H", "hydrogen": [{"nearest_O_Å": 2.348, "its_metals": "Zn at 1.59 Å (3 O), Zn at 1.99 Å (4 O)", "Bader_charge_e": -0.4}], "atoms_within_3.5_Å_of_the_moving_H_xyz": "H 0.00 0.00 0.00; Zn -1.49 -0.47 0.33; Zn 1.73 0.37 -0.91; O 0.33 1.08 -2.06; O 0.24 -2.25 0.77; Ga 0.51 -2.29 -1.12; O 2.53 0.26 0.86; O -2.33 1.35 -0.04; O 2.11 -1.52 -1.42; Zn -1.47 2.02 -1.61; Ga 1.23 -1.61 2.20; Zn -0.86 -0.11 -3.03; O -2.33 -1.20 1.91; O -0.68 -2.02 -2.55; Zn -1.90 2.47 1.43; O -3.04 -1.48 -0.88", "imaginary_wavenumber_cm⁻¹": 151}, "end": {"hydrogen_is": "H on metal", "hydrogen": [{"nearest_O_Å": 2.227, "its_metals": "Zn at 1.59 Å (3 O), Ga at 1.74 Å (4 O)", "Bader_charge_e": -0.43}]}, "end_over_the_start_eV": {"r²SCAN": 1.44, "HSE06": 1.47, "DD-PBE0": 1.47, "HISS": 1.47, "HSE06, relaxed": 1.47}, "barrier_eV": {"r²SCAN": 1.68, "HSE06": 1.75, "DD-PBE0": 1.75, "HISS": 1.79, "HSE06, relaxed": 1.75}, "barrier's_range_across_methods": {"eV": 0.12, "percent_of_their_mean": 7}, "zero-point_change_eV": 0.0, "rates": {"100 °C": {"prefactor_THz": 37.0, "log10_of_the_rate_per_second": {"r²SCAN": -9.1, "HSE06": -10.1, "DD-PBE0": -10.1, "HISS": -10.6, "HSE06, relaxed": -10.0}, "range_in_decades": 1.6, "H's_rate_over_D's": 1.1}, "250 °C": {"prefactor_THz": 42.0, "log10_of_the_rate_per_second": {"r²SCAN": -2.5, "HSE06": -3.2, "DD-PBE0": -3.3, "HISS": -3.7, "HSE06, relaxed": -3.2}, "range_in_decades": 1.1, "H's_rate_over_D's": 1.1}, "400 °C": {"prefactor_THz": 44.0, "log10_of_the_rate_per_second": {"r²SCAN": 1.1, "HSE06": 0.6, "DD-PBE0": 0.5, "HISS": 0.2, "HSE06, relaxed": 0.6}, "range_in_decades": 0.9, "H's_rate_over_D's": 1.1}}}]}], "note_on_the_runs": "A run of rough relaxations has up to four, with the time of all and the steps of the longest.", "run_times": ["rough r²SCAN relaxations of a search, in our DFT code, 27 runs (151 atoms): 129 to 1,181 s each on 4 vCPUs (AMD EPYC, AMD EPYC 9755, Intel Xeon).", "rough r²SCAN bands, with their saddles and descents, in our DFT code, 84 runs (151 atoms): 113 to 3,399 s each on 8 vCPUs (AMD EPYC, AMD EPYC 9755, Intel Xeon).", "rough r²SCAN bands, with their saddles and descents, in our DFT code, 19 runs (151 atoms): 290 to 6,091 s each on 4 vCPUs (AMD EPYC, Intel Xeon).", "r²SCAN saddle search and single point, in our DFT code, 6 runs (151 atoms): 180 to 543 s each on 8 vCPUs (Intel Xeon).", "single points in HSE06, DD-PBE0, HISS, with the search for lower states, in our DFT code, 10 runs (151 atoms): 37 to 63 s each on one H100.", "HSE06 saddle search and single point, in our DFT code, 5 runs (151 atoms): 23 to 47 s each on one H100.", "r²SCAN relaxation and single point, in our DFT code, 5 runs (151 atoms): 154 to 435 s each on 8 vCPUs (AMD EPYC, Intel Xeon).", "HSE06 relaxation and single point, in our DFT code, 5 runs (151 atoms): 21 to 41 s each on one H100.", "the whole cell's rough r²SCAN force constants, by finite differences, in our DFT code, 10 runs (151 atoms): 140 to 215 s each on one H100.", "single points in r²SCAN, HSE06, DD-PBE0, HISS, with the search for lower states, in our DFT code, 5 runs (151 atoms): 39 to 83 s each on one H100."]}